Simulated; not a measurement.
{"formula": "Co2O3F", "space_group": "Cmce", "property": "altermagnetism and spin splitting", "method": {"name": "r²SCAN+U (U = 2.3 eV on Co)", "program": "dft", "known_error": "Its classing of a given order agreed with a second analysis for all 137 antiferromagnets in our tests, so it is as sure as the calculated order and structure."}, "notes": ["These values belong to the calculated collinear order, which may well not be the real one, and another order would have others.", "The remaining notes are on the crystal's structure and ground state.", "In our tests on oxides, the gap in r²SCAN with a U missed measured ones by 0.5 eV on average, and was about as often too wide as too narrow.", "r²SCAN+U can choose the wrong magnetic order, or give one to a crystal that really has none."], "caution": "The crystal's structure or ground state is in some doubt; see the notes after the results.", "values": {"is_altermagnet": false}, "structure": {"cell": {"a": 6.055, "b": 11.972, "c": 6.461}, "sites": [["Co", "8e", 0.25, 0.1245, 0.25], ["Co", "8f", 0, 0.1256, 0.715], ["O", "8e", 0.25, 0.2707, 0.25], ["O", "8e", 0.25, 0.4784, 0.25], ["O", "8f", 0, 0.1238, 0.4299], ["F", "8f", 0, 0.1255, 0.0304]], "relaxed_in": "r²SCAN+U (U = 2.3 eV on Co)", "starting_structure": "a calculated one from the Materials Project"}, "ground_state": {"method": "r²SCAN+U", "program": "dft", "energy_above_hull_meV_per_atom": 179, "magnetic_order": "antiferromagnetic", "kind_of_order_is_decided_in_this_method": false}, "notes_on_the_results": {"notes": ["In the calculated order, spins are parallel out to 3.06 Å, and opposed in 2/3 of the Co1–Co2 pairs at 3.36 Å and in none at 3.77 Å. An element's sites are numbered as they come in the structure. The real crystal's pattern can be another.", "It isn't an altermagnet, since an inversion takes one spin's atoms to the other's, which makes the two spins' bands the same at every k-point. Of the orders that were searched, the best altermagnet lies 69 meV per Co higher. That compares the best order of each sort on the structure and k-points of the search's rougher runs, and so leaves out what each gains by relaxing.", "The remaining notes are on the crystal's structure and ground state.", "Another structure of this formula, one from the Materials Project in space group C2/m, lies 9 meV per atom below the crystal."]}}